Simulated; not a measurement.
{"formula": "Ba3Cr2ZrO9", "space_group": "C2", "property": "magnetic ordering temperature, exchange couplings and magnons", "method": {"name": "r²SCAN+U (U = 1 eV on Cr) fit to collinear orders' energies, with a classical Monte Carlo", "program": "The DFT code and UppASD 6.0.2", "known_error": "On oxides and fluorides with a U it was mostly too low, and came within a quarter of the measured ordering temperature for 7 of 9 in our first test but only 1 of 11 in a second, where it gave 0.1 to 2 times the measured one, and it was far too high for a ferromagnetic iodide."}, "notes": ["The couplings are from the energies of collinear orders, with the relaxed crystal held. 18 runs were made, in cells of up to 60 atoms. The k-meshes have 24 to 45 points.", "The magnons are from linear spin-wave theory without anisotropy.", "The Curie–Weiss temperature is much rougher than an ordering temperature, and can have the wrong sign where couplings compete.", "A coupling's neighbours are the number of such pairs that an atom of its first site has, on average.", "With the same couplings, quantum spins S would have mean-field and Curie–Weiss temperatures (S + 1)/S times as large as these classical ones.", "With a U the couplings and magnons may still be too strong. Classical spins order too low, which can hide that in the temperature.", "The remaining notes are on the crystal's structure and ground state.", "r²SCAN+U can choose the wrong magnetic order, or give one to a crystal that really has none.", "With a U, an order of the d orbitals can distort a crystal far more than it really does."], "caution": "Some of these results are doubtful; see the notes after them.", "values": {"neel_temperature_K": 60, "mean_field_temperature_K": 116, "curie_weiss_temperature_K": 23, "model_keeps_the_order": true, "magnon_bandwidth_meV": 52, "fastest_magnon_speed_km_per_s": 9.5, "slowest_magnon_speed_km_per_s": 3.3, "mean_spins_with_what_they_induce_μB": {"Cr": 2.0}, "chief_couplings": [{"pair": "Cr–Cr", "distance_Å": 3.91, "neighbours": 1, "spins": "parallel", "J_meV": 16.6}, {"pair": "Cr–Cr", "distance_Å": 4.01, "neighbours": 2, "spins": "opposed", "J_meV": -1.0}, {"pair": "Cr–Cr", "distance_Å": 5.66, "neighbours": 2, "spins": "opposed", "J_meV": -4.3}, {"pair": "Cr–Cr", "distance_Å": 5.66, "neighbours": 2, "spins": "opposed", "J_meV": 0.6}, {"pair": "Cr–Cr", "distance_Å": 5.71, "neighbours": 2, "spins": "parallel", "J_meV": -1.0}, {"pair": "Cr–Cr", "distance_Å": 5.73, "neighbours": 2, "spins": "parallel", "J_meV": 1.7}, {"pair": "Cr–Cr", "distance_Å": 5.75, "neighbours": 1, "spins": "opposed", "J_meV": -2.2}, {"pair": "Cr–Cr", "distance_Å": 6.96, "neighbours": 2, "spins": "opposed", "J_meV": -0.23}]}, "structure": {"cell": {"a": 9.778, "b": 5.708, "c": 6.96, "beta": 90.84}, "sites": [["Ba", "2a", 0, 0, 0], ["Ba", "4c", 0.1672, 0.4998, 0.6738], ["Cr", "4c", 0.1652, 0.4937, 0.1616], ["Zr", "2b", 0, 0.9998, 0.5], ["O", "2a", 0, 0.5063, 0], ["O", "4c", 0.0844, 0.2565, 0.3252], ["O", "4c", 0.0855, 0.7391, 0.3239], ["O", "4c", 0.177, 0.0025, 0.676], ["O", "4c", 0.2454, 0.2657, 0.0071]], "relaxed_in": "r²SCAN+U (U = 1 eV on Cr)", "starting_structure": "a calculated one from the Alexandria database"}, "ground_state": {"method": "r²SCAN+U", "program": "dft", "energy_above_hull_meV_per_atom": 67, "magnetic_order": "antiferromagnetic"}, "notes_on_the_results": {"notes": ["They are fitted to E = −Σ J e·e over pairs of unit vectors, so a positive J favours parallel spins. There are 10 couplings, out to 7.0 Å, which take in those of longer bonds. Of the couplings, 2 are too small to tell from none, and taken as none. The fit misses the energies by 0.37 meV per spin, where those energies span 28 meV per spin. With only 7 of the couplings it misses by 0.45, so the others may be standing in for something else, and the results are rough.", "All of one atom's couplings add up to: Cr +30.0 meV. In such a sum each counts as positive where it favours this order. In the model, parallel spins lie 12 meV per spin above this order, with the structure held.", "In the model this order is stable against every small turn, so no spiral, canting or other order lies lower.", "The remaining notes are on the crystal's structure and ground state.", "The crystal's relaxation began in space group P-3m1 with 15 atoms in the primitive cell, and didn't keep that symmetry.", "In our tests on oxides of tetravalent or pentavalent Cr, so narrow a gap in r²SCAN with a U was typically a quarter of HSE06's. So it may be several times too narrow, though the only one that we could set against measurement was too wide."]}, "run_times": {"this_property": ["r²SCAN+U single point, 18 runs (spin-polarised): from 16 s (30 atoms, 45 k-points) to 4.2 min (60 atoms, 36 k-points) on 16 vCPUs, summing to 38 min.", "UppASD, classical Heisenberg Monte Carlo temperature scan with the model's ground state and spin waves (4 spins and 28 couplings per cell, supercells of some thousands of spins): 15 s on 16 vCPUs (Intel Xeon).", "Together these used 10 vCPU-hours."]}}